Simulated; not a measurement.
{"formula": "TlCu2Se2", "space_group": "I4/mmm", "property": "electric field gradients and quadrupole couplings", "method": {"name": "r²SCAN", "program": "dft", "known_error": "In our tests on 74 crystals, 83 quadrupole couplings of various elements lay typically 10% from the measured ones, and within 25% four times in five, though small ones can be far off."}, "notes": ["The gradients are for atoms at rest. Vzz is the tensor's principal value of largest size. A coupling is the size of eQVzz/h, for the isotope's tabulated quadrupole moment Q (Stone, IAEA, INDC(NDS)-0833, 2021).", "Spin–orbit coupling is left out, which can move the gradients at and beside Tl. In our tests it moved some heavy elements' by next to nothing, and Bi's in Bi₂Se₃ by over half."], "caution": "Some of these results are doubtful; see the notes after them.", "values": {"sites": {"Tl": {"Vzz_1e21_V_per_m2": null}, "Cu": {"Vzz_1e21_V_per_m2": 1.85, "asymmetry": 0.0, "Vzz_axis": "along c", "isotope": "63Cu", "quadrupole_coupling_size_MHz": 9.82, "highest_NQR_line_MHz": 4.91}, "Se": {"Vzz_1e21_V_per_m2": -5.16, "asymmetry": 0.0}}}, "structure": {"cell": {"a": 3.853, "c": 14.333}, "sites": [["Tl", "2a", 0, 0, 0], ["Cu", "4d", 0, 0.5, 0.25], ["Se", "4e", 0, 0, 0.3556]], "relaxed_in": "r²SCAN", "starting_structure": "a calculated one from the Materials Project"}, "ground_state": {"method": "r²SCAN", "program": "dft", "energy_above_hull_meV_per_atom": 0, "magnetic_order": "none"}, "notes_on_the_results": {"notes": ["In 10²¹ V/m², Vzz comes out as +0.32 (asymmetry 0.00) at Tl. That isn't given as a value, since it changes much with the k-points.", "By Löwdin's projections, Cu's d orbitals hold 9.74 electrons, and dxy + dx²−y² − (dxz + dyz)/2 − dz² is +0.06, with z along the axis of Vzz. These counts move charge from anions to cations, so they compare only between sites with like neighbours, and to about 0.03 electron. A positive imbalance makes Vzz more positive, but uneven p orbitals, which aren't counted, often outweigh it.", "At Se, a coarser mesh of k-points may change the gradient by up to a quarter, or by 0.04 × 10²¹ V/m² where it is small."]}, "run_times": {"this_property": ["r²SCAN single point with electric field gradients, 2 runs (5 atoms): 15 s (1,728 k-points) and 30 s (3,888 k-points) on 4 vCPUs (AMD EPYC).", "r²SCAN single point (5 atoms, 800 k-points): 13 s on 4 vCPUs (AMD EPYC).", "Together these used 3.9 vCPU-minutes."]}}